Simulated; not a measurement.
{"formula": "SrNbO3", "space_group": "Pnma", "property": "Seebeck coefficient against doping and temperature", "of": {"carriers": "holes"}, "method": {"name": "Boltzmann equation at a constant relaxation time, on HSE06's bands with spin–orbit coupling, as our own script fitted them to its levels and r²SCAN's", "program": "The DFT code and BoltzTraP2 26.3.1", "known_error": "In our tests on five undoped semimetals at 300 K, it had the wrong sign in two, and missed the measured coefficients by 8 to 79 μV/K, while it gave another, Fe₂VAl, a false gap of about 1 eV. In later tests with the DFT code on ScAs and WSi₂, whose bands overlap by over 1 eV, it had the right signs, and missed their small coefficients by up to 7 μV/K. Our only test on a doped crystal whose bands overlap by over 0.1 eV in r²SCAN was Cu₃SbSe₄, which is really a semiconductor, and there it missed measured coefficients by up to 370 μV/K."}, "notes": ["Each mass is that of one parabolic band with as many holes and the same conductivity or Seebeck coefficient. Those are of the holes alone, and count the undoped crystal's own among them. The Seebeck mass is null where no such band was found.", "The values without an axis are for grains of all orientations side by side.", "While one sign of carrier conducts, the coefficient depends on how the relaxation time changes with energy, and not on its length. The second set of values has scattering in proportion to the density of states, which in doped crystals missed measurements by more, nearly always falling short, and sometimes had the wrong sign. Among undoped semimetals it had the measured sign in CoSi, NbP, NbAs, TaAs and ScAs, but on r²SCAN's bands not in Fe₂VAl.", "Doping only moves the Fermi level in the static crystal's bands, which is crude at 10²¹ per cm³. Phonon drag and polarons are left out, and whether the crystal can be so doped or so heated isn't calculated."], "caution": "Some of these results are doubtful; see the notes after them.", "structure": {"cell": {"a": 5.687, "b": 8.08, "c": 5.692}, "sites": [["Sr", "4c", 0.0119, 0.25, 0.5001], ["Nb", "4a", 0, 0, 0], ["O", "4c", 0.4965, 0.25, 0.4687], ["O", "8d", 0.224, 0.5158, 0.276]], "relaxed_in": "r²SCAN", "starting_structure": "a measured one from the Crystallography Open Database"}, "values": {"seebeck_coefficient_microvolt_per_K": null}, "ground_state": {"method": "r²SCAN", "program": "dft", "energy_above_hull_meV_per_atom": 0, "magnetic_order": "none"}, "notes_on_the_results": {"notes": ["The interpolation misses further points by about 24 meV, which is more than our check allows. So the figures are only a guide, and aren't counted as this crystal's values.", "The bands are r²SCAN's, corrected by a fit to HSE06's own levels at 62 k-points. Near the edges the fit misses a point that is left out of it by about 23 meV, on average.", "The bands have an overlap of 2.02 eV, against an overlap of 1.80 eV in r²SCAN with spin–orbit coupling. A narrow gap or an overlap can change much with the method, and these results with it. HSE06 was made self-consistent on a thin k-mesh, which can widen a narrow gap by about 0.05 eV.", "Within 0.3 eV of their top, the valence bands have maxima at the zone-boundary point k = (0.5, 0.5, 0) (one valley, shared by 2 bands) and at the zone-boundary point k = (0, 0.5, 0.5) (one valley, shared by 2 bands, 0.04 eV lower). Here k is in the reciprocal axes of the conventional cell. Valleys with a barrier of under 15 meV between them count as one.", "BoltzTraP2 interpolated the bands from 726 k-points that symmetry leaves distinct, and misses further points in and around the overlap by about 24 meV.", "If the real crystal has a gap, even HSE06 may leave it too narrow or closed, since the structure was relaxed without one, which can move the bonds that set it.", "The undoped crystal's own electrons and holes change the coefficient by 10 μV/K or more up to 10²¹ per cm³ at 300 K, up to 10²¹ at 600 K and up to 10²¹ at 900 K, and the second set's often at heavier doping and lower temperature too. Those values, of which some even have their sign reversed, hang on the overlap, and on giving electrons and holes the same relaxation time.", "The undoped values hang on the overlap, and the coefficient above all on the assumption that electrons and holes have the same relaxation time.", "The highest power factor is sought among the dopings of 10¹⁷ to 10²¹ per cm³ that give the coefficient the carriers' own sign, and leave the Fermi level within 0.5 eV of the overlap. At 300, 600 and 900 K it is still rising at one of those limits. At 300, 600 and 900 K its coefficient is under 100 μV/K in size, so the carriers' own conduction of heat would leave a poor thermoelectric."]}, "run_times": {"this_property": ["r²SCAN+SOC single point with band energies, 14 runs (20 atoms, 200 k-points): from 33 s (bands at 8 k-points) to 71 s (bands at 69 k-points) on 16 vCPUs, summing to 12 min.", "Gaussian-process model of a hybrid's correction to the bands, 5 runs: 1 to 2 s each on 4 vCPUs (AMD EPYC), summing to 9 s.", "HSE06+SOC single point with band energies, 5 runs (20 atoms, 18 k-points, light settings): from 8.6 min (bands at 9 k-points) to 12 min (bands at 12 k-points) on 32 vCPUs (AMD EPYC), summing to 52 min.", "BoltzTraP2, band interpolation and Boltzmann transport (20 atoms, 12 bands, 726 irreducible k-points): 19 s on 4 vCPUs (AMD EPYC).", "BoltzTraP2, band interpolation and search for valleys (20 atoms, 12 bands, 726 irreducible k-points): 15 s on 4 vCPUs (AMD EPYC).", "Together these used 31 vCPU-hours."]}}